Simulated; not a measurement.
{"formula": "Ca3Ga2N4", "space_group": "C2/m", "property": "band gap under pressure", "method": {"name": "r²SCAN, from cells of slightly less and more volume with the shape and atoms relaxed, at 0 K", "program": "dft", "known_error": "In our tests of r²SCAN on nine mostly stiff crystals without moments, the gap's dE/d ln V was on average 1.0 eV from the measured one and its dE/dP 7 meV per GPa, though a soft crystal's error per GPa can be many times that."}, "notes": ["The remaining notes are on the crystal's structure and ground state.", "The gap in r²SCAN is typically 20 to 30% too narrow, by our tests."], "caution": "The crystal's structure or ground state is in some doubt; see the notes after the results.", "structure": {"cell": {"a": 11.468, "b": 3.413, "c": 8.665, "beta": 130.07}, "sites": [["Ca", "2a", 0, 0, 0], ["Ca", "4i", 0.1781, 0, 0.7915], ["Ga", "4i", 0.3649, 0, 0.6429], ["N", "4i", 0.2401, 0, 0.3488], ["N", "4i", 0.4246, 0, 0.1304]], "relaxed_in": "r²SCAN", "starting_structure": "a calculated one from the Alexandria database"}, "values": {"gap_slope_with_pressure_meV_per_GPa": 15.7, "gap_slope_with_log_volume_eV": -1.7, "least_direct_gap_slope_with_log_volume_eV": -1.7, "hydrostatic_bulk_modulus_GPa": 109}, "ground_state": {"method": "r²SCAN", "program": "dft", "energy_above_hull_meV_per_atom": 15, "band_gap_eV": 1.45, "magnetic_order": "none"}, "notes_on_the_results": {"notes": ["With 2% less and more volume (steps of 0.02 in ln V), and the shape and atoms relaxed, the pressure changes by +2.26 and −2.08 GPa, which is a bulk modulus of 109 GPa. Each 1% of volume changes a by 0.37%, b by 0.35% and c by 0.30%, and the angles too.", "The r²SCAN gap changes by +32 meV when squeezed and by −36 meV when stretched, so dE/d ln V is −1.70 eV and dE/dP is 15.7 meV per GPa.", "The gap stays direct, so the least direct gap has nearly the same slope.", "The remaining notes are on the crystal's structure and ground state.", "The crystal lies 15 meV per atom above another structure of this formula, a measured one (COD 4323350) in space group C2/c."]}, "run_times": {"this_property": ["r²SCAN relaxation in a fixed cell, 7 runs (9 atoms, 375 k-points): from 10 s (2 steps) to 16 s (5 steps) on 16 vCPUs (AMD EPYC), summing to 91 s.", "r²SCAN single point with band energies, 3 runs (9 atoms, 81 k-points, bands at 64 k-points): 10 to 12 s each on 4 vCPUs (AMD EPYC), summing to 32 s.", "Together these used 26 vCPU-minutes."]}}